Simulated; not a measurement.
{"formula": "Hf6ZnIn", "space_group": "P4/mmm", "property": "orbital make-up of the electronic states", "method": {"name": "r²SCAN, with Löwdin's projections of the states", "program": "our DFT code", "known_error": "In our tests on 61 crystals, our DFT code and VASP agreed within 0.05 eV on a centre and 1 point on a share nine times in ten, but another choice of orbitals often changes a share by 10 to 60% of itself, and typically moves a centre by 0.1 eV, or by 0.3 for an early metal's d and 0.7 for a metal's p."}, "notes": ["Our DFT code projects the states on free atoms' orbitals, made orthogonal by Löwdin's method, and our own script averages over energy, so counts and shares are approximate.", "A shell's centre is the mean energy of the middle 80% of its filled states, over all its element's atoms, and its marks are the means around their 10% and 90% points. Its count includes its share of the bonds, so a formally empty shell has one too.", "In our tests against measurement (in arXiv:1505.05245 and arXiv:2007.11150), r²SCAN put the d states of Zn and Cd 1.6 to 3.2 eV too high.", "Energies are from the Fermi level, and states are counted down to −17 eV. A shell may have gaps between its marks, so its centre is a mean and needn't be a level. Weight in a distant band can pull a mark far out, and the centre too.", "Densities of states are of both spins, and are converged to about 5%, except beside narrow peaks and in dips. Those at the Fermi level are averaged over about 0.1 eV, so beside a steep edge they take in its tail.", "The rest of the states lies in shells that aren't named, such as most elements' outer s, or in no orbital, as between the atoms. Most metals' empty p shells aren't projected on, so their neighbours' counts and shares take in part of that weight.", "These states are calculated without spin–orbit coupling, which would split Hf 5d and In 5p."], "structure": {"cell": {"a": 4.358, "c": 8.676}, "sites": [["Hf", "1a", 0, 0, 0], ["Hf", "1b", 0, 0, 0.5], ["Hf", "4i", 0, 0.5, 0.2427], ["Zn", "1c", 0.5, 0.5, 0], ["In", "1d", 0.5, 0.5, 0.5]], "relaxed_in": "r²SCAN", "starting_structure": "a calculated one from the Alexandria database"}, "values": {"filled_shells": {"Hf 5d": {"electrons_per_atom": 3.2, "centre_eV": -1.6, "lower_mark_eV": -4.2, "upper_mark_eV": -0.3}, "Zn 3d": {"electrons_per_atom": 9.9, "centre_eV": -6.94, "lower_mark_eV": -7.0, "upper_mark_eV": -6.9}, "In 5s": {"electrons_per_atom": 1.0, "centre_eV": -6.56, "lower_mark_eV": -8.0, "upper_mark_eV": -3.9}, "In 5p": {"electrons_per_atom": 2.5, "centre_eV": -2.7, "lower_mark_eV": -5.1, "upper_mark_eV": -1.0}}, "states_at_the_fermi_level_per_eV_per_atom": 0.82, "mean_states_per_eV_per_atom_in_ranges_from_the_fermi_level": {"−1.5 to 0 eV": 0.96, "−0.3 to 0 eV": 0.69, "0 to 0.3 eV": 0.68, "0 to 1.5 eV": 0.88}, "shares_at_the_fermi_level_percent": {"Hf 5d": 86, "In 5p": 2, "the rest": 11}, "states_at_the_fermi_level_per_eV_per_atom_of_its_element": {"Hf 5d": 0.94, "Zn 3d": 0.018, "In 5s": 0.014, "In 5p": 0.16}}, "ground_state": {"method": "r²SCAN", "program": "our DFT code", "energy_above_hull_meV_per_atom": 45, "magnetic_order": "none"}, "notes_on_the_results": {"notes": ["Within 1.5 eV of the Fermi level the density of states, per eV and atom and averaged over about 0.1 eV, is highest (1.44) at +0.85 eV. It stays above half of that from +0.53 to +1.28 eV. Within 1.5 eV of the Fermi level it is lowest (0.37) at the upper end of that range."]}, "run_times": {"this_property": ["Our DFT code, r²SCAN single point with density of states (8 atoms, 256 k-points, 1,800-point k-mesh for the density of states): 19 s on 16 vCPUs (AMD EPYC)."]}}